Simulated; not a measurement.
{"formula": "Hf2Ir5Ge", "space_group": "Pbam", "property": "electric field gradients and quadrupole couplings", "method": {"name": "r²SCAN", "program": "dft", "known_error": "These runs use's own PAW data, which differ from the ground state's."}, "notes": ["The gradients are for atoms at rest. Vzz is the tensor's principal value of largest size. A coupling is the size of eQVzz/h, for the isotope's tabulated quadrupole moment Q (Stone, IAEA, INDC(NDS)-0833, 2021). A site's number counts its element's sites in the structure's order.", "Spin–orbit coupling is left out, which can move the gradients at and beside Hf and Ir. In our tests it moved some heavy elements' by next to nothing, and Bi's in Bi₂Se₃ by over half."], "caution": "Some of these results are doubtful; see the notes after them.", "values": {"sites": {"Hf": {"Vzz_1e21_V_per_m2": -7.17, "asymmetry": 0.04, "isotope": "177Hf", "quadrupole_coupling_size_MHz": 584, "highest_NQR_line_MHz": 125}, "Ir1": {"Vzz_1e21_V_per_m2": 13.3, "asymmetry": 0.27, "Vzz_axis": "at 53° to its shortest bond (to Hf)", "isotope": "191Ir", "quadrupole_coupling_size_MHz": 262, "highest_NQR_line_MHz": 133}, "Ir2": {"Vzz_1e21_V_per_m2": 12.2, "asymmetry": 0.59, "Vzz_axis": "at 51° to its shortest bond (to Ge)", "isotope": "191Ir", "quadrupole_coupling_size_MHz": 241, "highest_NQR_line_MHz": 127}, "Ir3": {"Vzz_1e21_V_per_m2": -8.09, "asymmetry": 0.25, "Vzz_axis": "along a (towards a neighbouring Ir)", "isotope": "191Ir", "quadrupole_coupling_size_MHz": 160, "highest_NQR_line_MHz": 80.6}, "Ge": {"Vzz_1e21_V_per_m2": -6.21, "asymmetry": 0.86, "isotope": "73Ge", "quadrupole_coupling_size_MHz": 29.4, "highest_NQR_line_MHz": 4.6}}}, "structure": {"cell": {"a": 5.572, "b": 10.994, "c": 4.026}, "sites": [["Hf", "4g", 0.1924, 0.1382, 0], ["Ir", "2b", 0, 0, 0.5], ["Ir", "4g", 0.197, 0.3888, 0], ["Ir", "4h", 0.0523, 0.749, 0.5], ["Ge", "2d", 0, 0.5, 0.5]], "relaxed_in": "r²SCAN", "starting_structure": "a guess, made by putting other elements into another crystal's structure, and relaxing or resizing it with learned potentials"}, "ground_state": {"method": "r²SCAN", "program": "dft", "energy_above_hull_meV_per_atom": 0, "magnetic_order": "none"}, "notes_on_the_results": {"notes": ["By Löwdin's projections in the DFT code, Ir1's d orbitals hold 8.04 electrons, and dxy + dx²−y² − (dxz + dyz)/2 − dz² is −0.13, with z along the axis of Vzz; Ir2's d orbitals hold 8.03 electrons, and dxy + dx²−y² − (dxz + dyz)/2 − dz² is −0.04, with z along the axis of Vzz; Ir3's d orbitals hold 7.99 electrons, and dxy + dx²−y² − (dxz + dyz)/2 − dz² is +0.02, with z along the axis of Vzz. These counts move charge from anions to cations, so they compare only between sites with like neighbours, and to about 0.03 electron. A positive imbalance makes Vzz more positive, but uneven p orbitals, which aren't counted, often outweigh it.", "The gradient at Ir1, Ir2 and Ir3 is less sure than the known error says.", "At Hf and Ge, a coarser mesh of k-points may change the gradient by up to a quarter, or by 0.04 × 10²¹ V/m² where it is small.", "Where the asymmetry is near 1, Vzz's sign and axis say little."]}, "run_times": {"this_property": ["r²SCAN single point with electric field gradients (16 atoms, 704 k-points): 2.2 min on 4 vCPUs (Intel Xeon).", "r²SCAN single point with electric field gradients on a coarser k-mesh as a check (16 atoms, 378 k-points): 2.3 min on 4 vCPUs (Intel Xeon).", "r²SCAN single point (16 atoms, 378 k-points): 34 s on 16 vCPUs (Intel Xeon).", "Together these used 27 vCPU-minutes."]}}